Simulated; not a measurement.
{"formula": "Sb2Te2Se", "space_group": "R-3m", "property": "sound speeds, the Debye temperature, and rough estimates of the thermal conductivity", "method": {"name": "Christoffel's equation for sound, starting from the crystal as relaxed in LAK", "program": "VASP 6.6.1", "run_in": "LAK", "by_quantity": ["Debye temperature, longitudinal speed of sound, transverse speed of sound: LAK, from the elastic constants"], "in_general": "The elastic constants, from strained cells in the ground state's own method, give the speeds and the Debye temperature. Cahill's model gives the conductivity of a glass, and Slack's formula a rough one for the crystal, with no scattering calculated and the anharmonicity guessed from Poisson's ratio. In our test on 51 measured crystals, with r²SCAN's elastic constants, Slack's was typically off by a factor of 2.6, either way. The ground state's own program gives the stresses. Our own scripts fit the elastic constants to them, and apply the published formulas.", "caveats": ["LAK has no long-range dispersion forces, so any speed that rests on contacts between neutral layers, chains or molecules is unsure."]}, "notes": ["LAK has no long-range dispersion forces, so any speed that rests on contacts between neutral layers, chains or molecules is unsure."], "structure": {"cell": {"a": 4.312, "c": 32.013}, "sites": [["Sb", "6c", 0, 0, 0.3912], ["Te", "6c", 0, 0, 0.2215], ["Se", "3a", 0, 0, 0]], "relaxed_in": "LAK", "starting_structure": "a measured one from the Crystallography Open Database"}, "values": {"longitudinal_sound_speed_of_a_polycrystal_in_km/s": 2.82, "shear_sound_speed_of_a_polycrystal_in_km/s": 1.54, "Debye_mean_of_the_sound_speeds_in_km/s": 1.61, "highest_sound_speed_in_any_direction_in_km/s": 3.52, "lowest_sound_speed_in_any_direction_in_km/s": 1.06, "acoustic_impedance_of_a_polycrystal_in_MRayl": 15.8, "Debye_temperature_from_the_elastic_constants_in_K": 148, "least_lattice_thermal_conductivity_at_300_K_by_Cahill's_model_in_W/(m_K)": 0.3, "lattice_thermal_conductivity_at_300_K_by_Slack's_formula_in_W/(m_K)": 1.5}, "notes_on_the_results": {"notes": ["Sound, from the elastic constants by VASP's LAK: in a polycrystal 2.82 km/s lengthwise and 1.54 in shear, from a bulk modulus of 26.9 GPa, a shear modulus of 13.3 GPa and a density of 5.58 g/cm³. Its acoustic impedance is 15.8 MRayl.", "The three waves' speeds in km/s are 3.51, 2.16 and 1.06 along a; 2.34, 1.10 and 1.10 along c. Over all directions they range from 1.06 to 3.52.", "Debye temperature: 148 K, from a mean speed of 1.61 km/s, which is over the single crystal's directions and weights the slowest waves most.", "Cahill's model gives 0.30 W/(m K) at 300 K for the conductivity that its lattice would have as a glass, which is roughly the least that it could have.", "Slack's formula gives 1.5 W/(m K) at 300 K, for 5 atoms in the primitive cell and a Grüneisen parameter of 1.70, which is only guessed from Poisson's ratio, 0.29. No scattering of phonons was calculated."]}, "run_times": {"this_calculation": ["The learned potential PET-OMat, finite-difference Hessian to precondition DFT's relaxation, 5 runs (5 atoms): 8 to 10 s each on 4 vCPUs, summing to 47 s.", "VASP, LAK relaxation in a fixed cell for the elastic constants, 5 runs (5 atoms, 16×16×16 k-mesh): from 16 min (3 steps) to 5.9 h (5 steps) on 32 vCPUs, summing to 9.8 h.", "VASP, LAK single point for the elastic constants (5 atoms, 16×16×16 k-mesh): 6.8 min on 16 vCPUs (Intel Xeon).", "Together these used 316 vCPU-hours."]}}